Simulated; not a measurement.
{"formula": "ZnNi(CN)4", "space_group": "P4_2/mcm", "property": "electronic permittivity and Born charges", "method": {"name": "HSE06 perturbation theory, with the ions held, on the structure from r²SCAN", "program": "dft", "known_error": "In our tests of HSE06 on 19 crystals without moments, the electronic permittivity was typically 2% from the measured one, and at worst 35% too low."}, "notes": ["The indices and the reflectance, at normal incidence, hold well below the gap and above the vibrations, and the polarisability is by Clausius and Mossotti's relation. A single permittivity is a mean over directions, and the single index and the reflectance follow from the mean electronic permittivity. The principal indices are listed lowest first, and the birefringence is their spread.", "Tensors have x along a and y in the plane of a and b, and a Born tensor is that of the atom at its site's listed position, with a row for each direction of the field.", "The structure's stability wasn't tested in HSE06.", "The remaining notes are on the crystal's structure and ground state.", "The gap in r²SCAN is typically 20 to 30% too narrow, by our tests."], "structure": {"cell": {"a": 5.231, "c": 12.982}, "sites": [["Zn", "2b", 0, 0, 0.25], ["Ni", "2c", 0.5, 0.5, 0], ["C", "8o", 0.3242, 0.3242, 0.0989], ["N", "8o", 0.2108, 0.2108, 0.1603]], "relaxed_in": "r²SCAN", "starting_structure": "a calculated one from the Open Quantum Materials Database"}, "values": {"electronic_permittivity": 2.51, "refractive_index": 1.58, "principal_refractive_indices": [1.542, 1.542, 1.662], "birefringence": 0.12, "reflectance_below_the_gap": 0.051, "electronic_polarisability_Å3_per_formula_unit": 14.2, "electronic_permittivity_tensor": [[2.38, 0, 0], [0, 2.38, 0], [0, 0, 2.76]], "born_charges_e": [{"site": "Zn", "mean": 2.34, "tensor": [[2.23, 0, 0], [0, 2.23, 0], [0, 0, 2.55]]}, {"site": "Ni", "mean": -0.3, "tensor": [[-0.13, -0.5, 0], [-0.5, -0.13, 0], [0, 0, -0.62]]}, {"site": "C", "mean": 0.51, "tensor": [[0.4, 0.36, -0.25], [0.36, 0.4, -0.25], [-0.23, -0.23, 0.72]]}, {"site": "N", "mean": -1.02, "tensor": [[-0.92, -0.45, 0.53], [-0.45, -0.92, 0.53], [0.53, 0.53, -1.2]]}]}, "ground_state": {"method": "r²SCAN", "program": "dft", "energy_above_hull_meV_per_atom": 239, "magnetic_order": "none"}, "run_times": {"this_property": ["HSE06 single point (20 atoms, 8 k-points): 11 s on 16 vCPUs (AMD EPYC).", "HSE06 DFPT permittivity and Born charges with their ground state (20 atoms, 8 k-points, further k-points of its own for the field's response): 42 s on 16 vCPUs (AMD EPYC).", "Together these used 14 vCPU-minutes."]}}